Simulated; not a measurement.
{"formula": "BiCuO2", "space_group": "R-3m", "property": "band gap", "method": {"name": "HSE06, without phonons or spin–orbit coupling, but for the values that name the coupling", "program": "dft", "known_error": "In our tests on 56 compounds of Tl, Pb or Bi, HSE06 without spin–orbit coupling missed the measured gap by 0.5 eV on average, and was usually too wide."}, "notes": ["HSE06's band edges were sought on its k-mesh, at points where the ground state's bands lie at or near their edges, and where its own levels pointed to a narrower gap. So a place that symmetry doesn't fix is usually taken from those bands, and is only rough.", "The change that spin–orbit coupling makes to the gap is from HSE06 made self-consistent with it.", "In our tests on 16 gaps under 4 eV, HSE06 with the coupling was 0.2 eV narrower than measured on average, and it can be 1 eV narrower in an ionic crystal.", "Coordinates of k are in the reciprocal axes of the conventional cell.", "The remaining notes are on the crystal's structure and ground state.", "r²SCAN binds monovalent Cu in oxides too weakly against divalent Cu and the metal, by about 0.1 eV for each Cu atom in our test against measurement. So it makes Cu₂O unstable against CuO and Cu, though the real one is stable."], "caution": "The crystal's structure or ground state is in some doubt; see the notes after the results.", "structure": {"cell": {"a": 3.719, "c": 17.231}, "sites": [["Bi", "3a", 0, 0, 0], ["Cu", "3b", 0, 0, 0.5], ["O", "6c", 0, 0, 0.3955]], "relaxed_in": "r²SCAN", "starting_structure": "a calculated one from the Alexandria database"}, "values": {"band_gap_eV": 1.66, "gap_type": "indirect", "valence_top_at": "near k = (0.14, 0.43, 1)", "conduction_bottom_at": "Γ", "least_direct_gap_eV": 2.94, "least_direct_gap_at": "Γ", "band_gap_with_spin_orbit_eV": 1.25, "least_direct_gap_with_spin_orbit_eV": 2.5}, "ground_state": {"method": "r²SCAN", "program": "dft", "energy_above_hull_meV_per_atom": 141, "band_gap_eV": 0.73, "band_gap_with_spin_orbit_eV": 0.37, "magnetic_order": "none"}, "notes_on_the_results": {"notes": ["The remaining notes are on the crystal's structure and ground state.", "Another structure of this formula, one from the Materials Project in space group P2_1/m, lies 92 meV per atom below the crystal."]}, "run_times": {"this_property": ["HSE06 single point with band energies, 2 runs (4 atoms): 7 s (49 k-points, bands at 1 k-point) and 9 s (196 k-points, bands at 2 k-points) on 16 vCPUs (Intel Xeon).", "HSE06+SOC single point with band energies (4 atoms, 49 k-points, bands at 1 k-point): 19 s on 16 vCPUs (Intel Xeon).", "Together these used 9.3 vCPU-minutes."]}}